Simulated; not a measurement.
{"formula": "La3Ni6Rh2Pt", "space_group": "R-3m", "property": "orbital make-up of the electronic states", "method": {"name": "r²SCAN, with Löwdin's projections of the states", "program": "our DFT code", "known_error": "In our tests on 61 crystals, our DFT code and VASP agreed within 0.05 eV on a centre and 1 point on a share nine times in ten, but another choice of orbitals often changes a share by 10 to 60% of itself, and typically moves a centre by 0.1 eV, or by 0.3 for an early metal's d and 0.7 for a metal's p."}, "notes": ["Our DFT code projects the states on free atoms' orbitals, made orthogonal by Löwdin's method, and our own script averages over energy, so counts and shares are approximate.", "A shell's centre is the mean energy of the middle 80% of its filled states, over all its element's atoms, and its marks are the means around their 10% and 90% points. Its count includes its share of the bonds, so a formally empty shell has one too.", "Energies are from the Fermi level, and states are counted down to −12 eV, or −17 for La 5d. A shell may have gaps between its marks, so its centre is a mean and needn't be a level. Weight in a distant band can pull a mark far out, and the centre too.", "Densities of states are of both spins, and are converged to about 5%, except beside narrow peaks and in dips. Those at the Fermi level are averaged over about 0.1 eV, so beside a steep edge they take in its tail.", "The rest of the states lies in shells that aren't named, such as most elements' outer s, or in no orbital, as between the atoms. Most metals' empty p shells aren't projected on, so their neighbours' counts and shares take in part of that weight.", "The d shell of La is wide enough to take in part of the neighbours' states, so its weight in the filled states and at the Fermi level can be too high.", "The f shell of La is empty in the free atom, so its count is mixed in from other states, and its weight in the filled states and at the Fermi level depends much on the projection.", "These states are calculated without spin–orbit coupling, which would split Pt 5d.", "The remaining notes are on the crystal's structure and ground state.", "The magnetic orders were compared without spin–orbit coupling, which is strong on Rh, and can change which is lowest."], "caution": "The crystal's structure or ground state is in some doubt; see the notes after the results.", "values": {"filled_shells": {"La 5d": {"electrons_per_atom": 2.4, "centre_eV": -2.95, "lower_mark_eV": -5.1, "upper_mark_eV": -0.8}, "La 4f": {"electrons_per_atom": 0.3, "centre_eV": -2.03, "lower_mark_eV": -4.1, "upper_mark_eV": -0.5}, "Ni 3d": {"electrons_per_atom": 8.8, "centre_eV": -1.82, "lower_mark_eV": -3.3, "upper_mark_eV": -0.7}, "Rh 4d": {"electrons_per_atom": 8.3, "centre_eV": -2.58, "lower_mark_eV": -4.2, "upper_mark_eV": -0.6}, "Pt 5d": {"electrons_per_atom": 8.9, "centre_eV": -3.86, "lower_mark_eV": -4.9, "upper_mark_eV": -1.7}}, "states_at_the_fermi_level_per_eV_per_atom": 0.69, "mean_states_per_eV_per_atom_in_ranges_from_the_fermi_level": {"−1.5 to 0 eV": 1.66, "−0.3 to 0 eV": 0.71, "0 to 0.3 eV": 0.76, "0 to 1.5 eV": 0.69}, "shares_at_the_fermi_level_percent": {"Ni 3d": 42, "Rh 4d": 25, "La 5d": 14, "Pt 5d": 2, "La 4f": 2, "the rest": 15}, "states_at_the_fermi_level_per_eV_per_atom_of_its_element": {"La 5d": 0.37, "La 4f": 0.046, "Ni 3d": 0.57, "Rh 4d": 1.05, "Pt 5d": 0.19}}, "structure": {"cell": {"a": 5.102, "c": 26.032}, "sites": [["La", "3a", 0, 0, 0], ["La", "6c", 0, 0, 0.1356], ["Ni", "18h", 0.1665, 0.8335, 0.2524], ["Rh", "6c", 0, 0, 0.3311], ["Pt", "3b", 0, 0, 0.5]], "relaxed_in": "r²SCAN", "starting_structure": "a calculated one from the Open Quantum Materials Database"}, "ground_state": {"method": "r²SCAN", "program": "our DFT code", "energy_above_hull_meV_per_atom": 91, "magnetic_order": "ferromagnetic", "kind_of_order_is_decided_in_this_method": false}, "notes_on_the_results": {"notes": ["Within 1.5 eV of the Fermi level the density of states, per eV and atom and averaged over about 0.1 eV, is highest (2.71) at the lower end of that range. Within 1.5 eV of the Fermi level it is lowest (0.51) at +0.60 eV.", "The remaining notes are on the crystal's structure and ground state.", "The magnetic order is undecided, since the lowest states are too close to rank with confidence. DFT often gives a metal weak moments that the real one lacks, so this one's may not be real."]}, "run_times": {"this_property": ["Our DFT code, r²SCAN single point with density of states (12 atoms, 8×8×8 k-mesh, 15×15×15 k-mesh for the density of states, spin-polarised): 65 s on 16 vCPUs (AMD EPYC)."]}}